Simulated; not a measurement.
{"conductor": "Cu (fcc)", "boundary": "Σ9 (114)[1-10] symmetric tilt boundary", "disorientation_deg": 38.9, "guest": "Al", "series": ["The resistance that guests add to the Σ9 (114)[1-10] symmetric tilt boundary of Cu (fcc)", "The resistance that Al adds to conductors' grain boundaries"], "method": "Landauer transmission at zero bias between two semi-infinite perfect crystals, from plane-wave PAW DFT in our DFT code, in r²SCAN, PBEsol and LAK (the meta-GGA of Lebeda, Aschebrock and Kümmel), all on one structure. The junction's potential comes from a slab of 128 atoms, with about 15 Å or more of each crystal, k-points that span 38 Å or more, a Gaussian smearing of 0.1 eV and no search for lower electronic states. Each crystal's potential comes from a bulk run of its own. The plane waves fade out smoothly around 450 eV in r²SCAN, 360 eV in PBEsol and 570 eV in LAK. The conductance per area, G, is averaged over the electrons' energies at 300 K, with the atoms at rest, and is summed over 1,942 inequivalent k-points in r²SCAN, which the program refined. With G₁ and G₂ the perfect crystals' ballistic conductances, the specific resistance is 1/G − (1/G₁ + 1/G₂)/2, a formula that takes the arriving electrons' directions to be randomised. 1 fΩ m² is 10⁻¹⁵ Ω m². Those sizes and methods are of the cell with 3.69 guests per nm². The clean boundary has the same cutoffs, in its own repeat.", "structure_found_by": "The clean boundary is flat, ordered and at 0 K. 12,279 trials on interatomic potentials, ranked by the learned potential PET-MAD, proposed its forms. r²SCAN relaxed the best in a periodic bicrystal, whose boundaries are about 11 Å apart, and this is the lowest that ended soundly, or the simplest that ties with it. It was then set between two perfect crystals at r²SCAN's lattice, which were held at the offset of that bicrystal's grains, and r²SCAN relaxed the 24 Å between them again, in a slab with about 7 Å or more of each. At 0.92 guests per nm², a learned potential proposed the guest's sites, r²SCAN relaxed 7 of them, and the lowest sound one was taken. Each denser cell starts from that site in a smaller repeat, with no new search, so it needn't be the lowest form at its coverage, and whether it would form wasn't calculated. Every cell was relaxed as a bicrystal with guests at one of its two boundaries, whose grains could part and slide, and then between perfect crystals as the clean one was. The guests are an ordered array, and not a random one. The dilute guest had no moment over 0.1 μB, so no cell has spin.", "tests": "On 15 ordered grain boundaries in 11 conductors, 25 Å of each crystal in the slab changed the resistance by at most 0.5%. Relaxing a region about 10 Å thicker around each of those boundaries changed its resistance by at most 2%. As a second code, SIESTA with TBtrans repeated 200 of our smaller ordered boundaries in PBEsol, on the same structures and by the same formula. Of those, 95 had a guest, and 183 were drawn at random. It gave no result on 2 more. Our DFT code's whole resistance differed from SIESTA's by a median 1.3%, and by at most 20%. In seven null tests, in which the guest was the host's own atom in a shaken supercell, the resistance came within 1.5% of the clean boundary's, and our margin for a real change is twice that. Without the refined run, what the guests add in the main method moved by a median 0.2% of the clean boundary's resistance, and by at most 3%, in 51 cells of 19 cases. A null test at copper's coherent twin was then 3.6% off, so without that run the margin is 7% at a boundary that reflects under a tenth.", "lab_check": "We found no usable measurement of what a known amount of an impurity adds to a boundary's resistance. On elemental metals' clean boundaries this method missed its lab check, as in earlier studies, since real polycrystals resisted up to several times as much.", "doubts": ["Some of these results are doubtful; see the notes after them."], "the_dilute_site": {"about": "In r²SCAN, PBEsol and RPBE, on r²SCAN's structures, scaled to each method's lattice, at a fixed length and at 0 K. A negative energy favours the boundary over the guest's lowest site in the bulk. In 20 tests, twice the area moved such an energy by about 0.04 eV on average (3 to 6% of the mean size), and by 0.2 eV at most. The lab check above isn't of these energies.", "sort": "in place of Cu", "distance_from_the_boundary's_plane_A": 2.0, "segregation_energy_eV": {"r²SCAN": -0.09, "PBEsol": -0.11, "RPBE": -0.03}}, "by_coverage": [{"guests_per_nm2": 0.92, "guests'_spacing_along_their_rows_and_between_those_A": [10.1, 10.7], "doubts": ["Some of these results are doubtful; see the notes after them."], "results": {"r²SCAN": {"specific_resistance_fOhm_m2": 0.13, "conductance_per_fOhm_m2": 0.9866, "perfect_crystal's_ballistic_conductance_per_fOhm_m2": 1.13, "percent_of_channels_reflected": 12.9, "program's_estimate_of_the_k_sum's_error_in_the_conductance_percent": 0.4}, "PBEsol": {"specific_resistance_fOhm_m2": 0.128, "conductance_per_fOhm_m2": 0.991, "perfect_crystal's_ballistic_conductance_per_fOhm_m2": 1.14, "percent_of_channels_reflected": 12.7, "program's_estimate_of_the_k_sum's_error_in_the_conductance_percent": 0.4}, "LAK": {"specific_resistance_fOhm_m2": 0.137, "conductance_per_fOhm_m2": 0.978, "perfect_crystal's_ballistic_conductance_per_fOhm_m2": 1.13, "percent_of_channels_reflected": 13.4, "program's_estimate_of_the_k_sum's_error_in_the_conductance_percent": 0.4}}, "clean_boundary's_specific_resistance_fOhm_m2": {"r²SCAN": 0.118, "PBEsol": 0.118, "LAK": 0.122}, "added_resistance_fOhm_m2": {"r²SCAN": 0.013, "PBEsol": 0.011, "LAK": 0.015}, "added_as_percent_of_the_clean": {"r²SCAN": 11, "PBEsol": 9, "LAK": 12}, "agreement": "All 3 methods with a value have it raise the resistance, by 9% to 12%.", "in_r²SCAN": {"guest's_neighbours_within_1.25_times_its_shortest_bonds_A": {"Cu": [2.55, 2.55, 2.64, 2.65, 2.65, 2.65, 2.65, 2.67, 2.67, 2.68, 2.71, 2.71, 2.73]}, "widening_over_the_clean_boundary_A": 0.02, "grains'_slide_from_the_start_A": 0.0, "largest_change_in_a_distance_under_3.5_A_from_the_start_A": 0.02, "guest's_Bader_charge_e": 1.46}, "notes_on_the_results": {"doubts": ["In r²SCAN and PBEsol and LAK this cell or the clean one lacks the second, refined self-consistent run, so their difference is less sure."]}}, {"guests_per_nm2": 3.69, "guests'_spacing_along_their_rows_and_between_those_A": [2.5, 10.7], "doubts": ["Some of these results are doubtful; see the notes after them."], "results": {"r²SCAN": {"specific_resistance_fOhm_m2": 0.192, "conductance_per_fOhm_m2": 0.9307, "perfect_crystal's_ballistic_conductance_per_fOhm_m2": 1.13, "percent_of_channels_reflected": 17.8, "program's_estimate_of_the_k_sum's_error_in_the_conductance_percent": 0.3}, "PBEsol": {"specific_resistance_fOhm_m2": 0.182, "conductance_per_fOhm_m2": 0.9407, "perfect_crystal's_ballistic_conductance_per_fOhm_m2": 1.14, "percent_of_channels_reflected": 17.2, "program's_estimate_of_the_k_sum's_error_in_the_conductance_percent": 0.2}, "LAK": {"specific_resistance_fOhm_m2": 0.207, "conductance_per_fOhm_m2": 0.9159, "perfect_crystal's_ballistic_conductance_per_fOhm_m2": 1.13, "percent_of_channels_reflected": 18.9, "program's_estimate_of_the_k_sum's_error_in_the_conductance_percent": 0.3}}, "clean_boundary's_specific_resistance_fOhm_m2": {"r²SCAN": 0.118, "PBEsol": 0.118, "LAK": 0.122}, "added_resistance_fOhm_m2": {"r²SCAN": 0.074, "PBEsol": 0.065, "LAK": 0.085}, "added_as_percent_of_the_clean": {"r²SCAN": 63, "PBEsol": 55, "LAK": 69}, "agreement": "All 3 methods with a value have it raise the resistance, by 55% to 69%.", "in_r²SCAN": {"guest's_neighbours_within_1.25_times_its_shortest_bonds_A": {"Al": [2.53, 2.53], "Cu": [2.65, 2.65, 2.65, 2.65, 2.67, 2.68, 2.68, 2.69, 2.72, 2.72, 2.74]}, "widening_over_the_clean_boundary_A": 0.04, "grains'_slide_from_the_start_A": 0.01, "largest_change_in_a_distance_under_3.5_A_from_the_start_A": 0.05, "guest's_Bader_charge_e": "left out, as the program doubted its basins"}, "notes_on_the_results": {"doubts": ["In r²SCAN and PBEsol and LAK this cell or the clean one lacks the second, refined self-consistent run, so their difference is less sure."]}}], "the_boundary": {"about": "In r²SCAN, for the clean boundary in the periodic bicrystal. A bond joins atoms within 3.05 Å. An atom is disturbed if its neighbours lie, as a root mean square, over a tenth of the shortest bond from their places in either grain. The grains are distorted even in their middles, so the bicrystal's two boundaries interact. ", "lattice_constants_A": [3.576, 3.576, 3.576], "energy_J_m2": 0.664, "excess_volume_A3_per_A2": 0.12, "repeat's_area_A2": 27.1, "the_boundary's_plane_is": "a glide plane", "disturbed_atoms_per_nm2": 51.6, "net_bonds_missing_per_nm2": 7.4, "shortest_distances_A": {"bicrystal": {"Cu–Cu": 2.41}, "bulk": {"Cu–Cu": 2.53}}}, "structure_at_3.69_guests_per_nm2": {"guest's_place_among_the_atoms_between_counted_from_0": 23, "repeat_in_the_plane_A": [[2.5284, 0.0, 0.0], [0.0, 10.727, 0.0]], "lower_crystal": {"fills_the_heights_below_A": -0.375, "vectors_A": [[-2.5284, 0.0, 0.0], [0.0, -10.727, 0.0], [1.2642, -4.1716, 0.4214]], "atoms_A": [["Cu", 1.898, 8.043, 5.736]]}, "atoms_between_A": [["Cu", 1.898, 2.093, -0.167], ["Cu", 0.634, 8.64, 0.247], ["Cu", 1.898, 4.479, 0.689], ["Cu", 0.634, 0.304, 1.083], ["Cu", 1.898, 6.858, 1.517], ["Cu", 0.635, 2.7, 1.939], ["Cu", 1.899, 9.237, 2.335], ["Cu", 0.635, 5.089, 2.808], ["Cu", 1.899, 0.903, 3.169], ["Cu", 0.635, 7.462, 3.627], ["Cu", 1.899, 3.304, 4.049], ["Cu", 0.634, 9.831, 4.42], ["Cu", 1.899, 5.709, 4.936], ["Cu", 0.634, 1.493, 5.25], ["Cu", 1.899, 8.054, 5.752], ["Cu", 0.635, 3.939, 6.143], ["Cu", 1.899, 10.401, 6.493], ["Cu", 0.635, 6.308, 7.116], ["Cu", 1.899, 2.127, 7.287], ["Cu", 0.635, 8.625, 7.915], ["Cu", 1.899, 4.484, 8.271], ["Cu", 0.634, 0.348, 8.491], ["Cu", 0.634, 2.607, 9.372], ["Al", 1.899, 6.878, 9.453], ["Cu", 1.899, 9.523, 9.921], ["Cu", 0.636, 4.775, 10.446], ["Cu", 0.636, 0.725, 10.924], ["Cu", 0.635, 8.121, 11.457], ["Cu", 1.899, 2.74, 11.549], ["Cu", 1.9, 6.085, 12.081], ["Cu", 1.9, 10.157, 12.545], ["Cu", 0.635, 4.133, 13.076], ["Cu", 0.636, 1.509, 13.54], ["Cu", 1.899, 7.99, 13.627], ["Cu", 1.899, 5.712, 14.49], ["Cu", 0.635, 9.882, 14.699], ["Cu", 1.899, 3.255, 15.061], ["Cu", 0.634, 7.493, 15.695], ["Cu", 1.899, 0.949, 15.853], ["Cu", 0.634, 5.034, 16.484], ["Cu", 1.899, 9.303, 16.823], ["Cu", 0.635, 2.683, 17.21], ["Cu", 1.899, 6.85, 17.727], ["Cu", 0.635, 0.343, 18.033], ["Cu", 1.898, 4.455, 18.551], ["Cu", 0.634, 8.665, 18.916], ["Cu", 1.899, 2.091, 19.342], ["Cu", 0.634, 6.257, 19.801], ["Cu", 1.899, 10.446, 20.161], ["Cu", 0.634, 3.867, 20.636], ["Cu", 1.898, 8.057, 21.025], ["Cu", 0.634, 1.489, 21.451], ["Cu", 1.898, 5.663, 21.887], ["Cu", 0.634, 9.837, 22.279], ["Cu", 1.899, 3.271, 22.723], ["Cu", 0.634, 7.453, 23.134]], "upper_crystal": {"fills_the_heights_above_A": 23.344, "vectors_A": [[2.5284, 0.0, 0.0], [0.0, 10.727, 0.0], [-1.2642, 4.1716, 0.4214]], "atoms_A": [["Cu", 0.634, 2.676, 17.233]]}}, "notes_on_the_results": {"doubts": ["Few or none of the search's random starts led straight to this form, so a lower one may well exist."]}, "run_times": ["r²SCAN relaxation between two leads, in our DFT code (90 atoms): 10 s on one H200.", "r²SCAN relaxation of a bicrystal and its third vector, in our DFT code, 2 runs (216 atoms): 149 to 197 s each on 32 vCPUs (AMD EPYC, Intel Xeon).", "r²SCAN relaxation between two leads, in our DFT code, in which at least one calculation stopped for want of memory: 1,173 s on 32 vCPUs (Intel Xeon).", "r²SCAN relaxation between two leads, in our DFT code (360 atoms): 2,492 s on 32 vCPUs (Intel Xeon).", "r²SCAN transmission in our DFT code, 3 runs (128 to 512 atoms): 85 to 1,256 s each on one H100.", "PBEsol transmission in our DFT code, 3 runs (128 to 512 atoms): 89 to 1,113 s each on one H100.", "LAK transmission in our DFT code, 3 runs (128 to 512 atoms): 95 to 3,931 s each on one H100.", "r²SCAN relaxation of a bicrystal and its third vector, in our DFT code, 2 runs (54 atoms): 28 to 90 s each on 16 vCPUs (AMD EPYC, Intel Xeon 6975P-C).", "r²SCAN relaxation between two leads, in our DFT code (90 atoms): 14 s on one H100."]}